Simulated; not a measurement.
{"formula": "Na2RuO4", "space_group": "P2_1/c", "property": "effective masses", "method": {"name": "r²SCAN without spin–orbit coupling or phonons, as the bare bands' conductivity masses, averaged over each edge's carriers at 300 K", "program": "The DFT code and BoltzTraP2 26.3.1"}, "notes": ["A carrier's mass is the harmonic mean over directions.", "The distance to the next band is the least at one k-point, among the states within 0.1 eV of the edge.", "The moments are held in their order, which a real crystal may have lost at 300 K. Another order, even of nearly the same energy, can halve or double a heavy mass.", "Values are capped at 50 mₑ. A heavier mass is only rough, and the interpolation's noise can make it far too light.", "The remaining notes are on the crystal's structure and ground state.", "r²SCAN can choose the wrong magnetic order, or give one to a crystal that really has none."], "caution": "Some of these results are doubtful; see the notes after them.", "structure": {"cell": {"a": 10.635, "b": 7.013, "c": 10.838, "beta": 119.37}, "sites": [["Na", "4e", 0.1489, 0.0823, 0.0795], ["Na", "4e", 0.1946, 0.5431, 0.0897], ["Na", "4e", 0.3125, 0.0153, 0.9132], ["Na", "4e", 0.3441, 0.5011, 0.899], ["Ru", "4e", 0.0003, 0.2432, 0.7514], ["Ru", "4e", 0.4983, 0.7265, 0.7514], ["O", "4e", 0.0176, 0.1448, 0.6115], ["O", "4e", 0.0211, 0.5082, 0.3423], ["O", "4e", 0.1605, 0.1877, 0.407], ["O", "4e", 0.1732, 0.7371, 0.2642], ["O", "4e", 0.3362, 0.2231, 0.7532], ["O", "4e", 0.3345, 0.6388, 0.6126], ["O", "4e", 0.4513, 0.525, 0.1503], ["O", "4e", 0.493, 0.6832, 0.4]], "relaxed_in": "r²SCAN", "starting_structure": "a measured one from the Crystallography Open Database"}, "values": {"electron_mass_mₑ": 4.1, "electron_masses_by_direction_mₑ": {"along b": 1.4, "at 6° from c": "over 50", "at 6° from the normal to the bc plane": "over 50"}, "electron_density_of_states_mass_mₑ": 9.7, "effective_density_of_conduction_states_at_300_K_per_cm3": 7.6e+20, "conduction_bottom_at": "Γ", "distance_to_the_next_conduction_band_of_its_spin_eV": 0.0, "hole_mass_mₑ": "over 50", "hole_masses_by_direction_mₑ": {"along b": 32, "at 9° from [10−1]": "over 50", "at 10° from [101]": "over 50"}, "hole_density_of_states_mass_mₑ": 20, "effective_density_of_valence_states_at_300_K_per_cm3": 2.2e+21, "valence_top_at": "Γ", "distance_to_the_next_valence_band_of_its_spin_eV": 0.0}, "ground_state": {"method": "r²SCAN", "program": "dft", "energy_above_hull_meV_per_atom": 0, "magnetic_order": "antiferromagnetic"}, "notes_on_the_results": {"notes": ["Electrons, whose edge lies at Γ: 1.40 mₑ along b, 96 at 6° from c and 1000 at 6° from the normal to the bc plane, with a harmonic mean of 4.12. Their density-of-states mass, with all bands and valleys, is 9.69 mₑ. At the edge's own wavevector, the next band of its spin lies 0.03 eV higher. Among the states within 0.1 eV of the edge, that vertical distance falls to zero.", "Holes, whose edge lies at Γ: 32.0 mₑ along b, 240 at 9° from [10−1] and 430 at 10° from [101], with a harmonic mean of 80. Their density-of-states mass, with all bands and valleys, is 19.6 mₑ. At the edge's own wavevector, the next band of its spin lies 0.02 eV lower. Among the states within 0.1 eV of the edge, that vertical distance falls to zero.", "The gap of these bands, 1.17 eV, is well under HSE06's, 2.45, so their edges may be other states than the real ones, or have other shapes.", "The remaining notes are on the crystal's structure and ground state.", "Learned potentials relaxed some other structures of this formula and put them higher, and DFT didn't calculate them, so one may still be lower.", "Without a U, the gap in r²SCAN of a compound with moments on an open d shell can be several times too narrow.", "The ground state leaves out spin–orbit coupling, which is strong on Ru, and can change or remove the moments, and with them the order and any gap."], "on_the_method": {"known_error": "We have no test on magnets or on bands as narrow as its electrons' and holes', whose masses depend strongly on the functional, and whose real carriers often hop as small polarons."}}, "run_times": {"this_property": ["r²SCAN single point with band energies, 7 runs (56 atoms, 60 k-points, spin-polarised): from 1.8 min (bands at 30 k-points) to 9.1 min (bands at 252 k-points) on 16 vCPUs (AMD EPYC), summing to 46 min.", "BoltzTraP2, band interpolation and Boltzmann transport (56 atoms, 32 bands, 436 irreducible k-points): 7 s on 4 vCPUs (AMD EPYC).", "Together these used 12 vCPU-hours."]}}